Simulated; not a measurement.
{"formula": "Hf6Sn2P", "space_group": "P-62m", "property": "relaxed structure and formation energy", "method": {"name": "r²SCAN", "program": "dft", "known_error": "On alloys and other crystals with few anions or none in our tests, it missed measured formation enthalpies by 0.05 eV per atom and volumes by 1.5% on average. Its competing phases and elements may have used any of our builds. Put on one zero, their energies agreed within 0.13 meV per atom in nine of ten, but about one magnetic run in fifty ended in another state."}, "notes": ["A learned potential took the relaxation's first steps, and DFT finished it. No distortion of lower symmetry was looked for, except any that an order of spins or orbitals brings, so the crystal may be unstable against one.", "The values with spin–orbit coupling rest on a further run, with no atom moved. All the others leave it out.", "The hull is built from a list of measured and predicted phases of these elements, in the same method. Most of those were relaxed by a learned potential and then loosely by DFT, which in a few left the potential's cell as it was.", "In our tests the cohesive energies of 22 transition metals missed by 0.4 eV per atom on average, and a compound carries its elements' errors in proportion.", "The states at the Fermi level are averaged over about 0.1 eV.", "A label such as Hf1 counts that element's sites, in the structure's order.", "Our list of phases has no other structure of this formula, so none was compared.", "r²SCAN puts grey tin, the reference for Sn, about 0.1 eV per atom too far below white tin, the metal (against the real difference in Mehl et al., arXiv:2010.07168). So a metal's formation energy can be about 0.1 eV too high for each Sn atom, as our fit to measured intermetallics also finds, with a wide scatter. That changes its energy above the hull only where elemental Sn is a competing phase."], "structure": {"cell": {"a": 7.509, "c": 3.781}, "sites": [["Hf", "3f", 0.2421, 0, 0], ["Hf", "3g", 0.6124, 0, 0.5], ["Sn", "2c", "1/3", "2/3", 0], ["P", "1b", 0, 0, 0.5]], "relaxed_in": "r²SCAN", "before_relaxation": {"source": "a guess, made by putting other elements into a known structure and scaling its cell", "space_group": "P-62m", "cell": {"a": 7.549, "c": 3.764}, "sites": [["Hf", "3f", 0.2497, 0, 0], ["Hf", "3g", 0.6083, 0, 0.5], ["Sn", "2c", "1/3", "2/3", 0], ["P", "1b", 0, 0, 0.5]]}}, "values": {"formation_energy_eV_per_atom": -0.657, "energy_above_hull_meV_per_atom": 0, "cohesive_energy_eV_per_atom": 6.0, "band_gap_eV": 0.0, "states_at_fermi_level_per_eV_per_atom": 0.34, "unenhanced_sommerfeld_coefficient_mJ_per_K2_per_mol_of_atoms": 0.81, "density_g_per_cm3": 12.05, "volume_Å3_per_atom": 20.51, "magnetic_order": "none", "formation_energy_with_spin_orbit_eV_per_atom": -0.66, "band_gap_with_spin_orbit_eV": 0.0, "states_at_fermi_level_with_spin_orbit_per_eV_per_atom": 0.36, "dimensions_of_bonding": 3, "is_polar": false, "nearest_neighbours_Å": {"Hf–P": 2.62, "Hf–Sn": 2.91}, "neighbours": {"Hf1": "2 P at 2.62 Å (92° apart), 2 Sn at 2.91 Å and 10 Hf (8 at 3.15 to 3.36 and 2 at 3.78 Å)", "Hf2": "1 P at 2.91 Å, 4 Sn at 3.00 Å and 8 Hf (4 at 3.17, 2 at 3.36 and 2 at 3.78 Å)", "Sn": "9 Hf (3 at 2.91 and 6 at 3.00 Å)", "P": "9 Hf (6 at 2.62 and 3 at 2.91 Å) [PHf₉ tricapped trigonal prism]"}, "shortest_distances_of_other_pairs_Å": {"Sn–Sn": 3.78}, "lowest_mixture_of_other_formulas": [{"formula": "Hf5Sn3", "space_group": "P6_3/mcm", "share_of_atoms": 0.494, "formation_energy_eV_per_atom": -0.433, "structure_is_from": "the Materials Project"}, {"formula": "Hf3P", "space_group": "P4_2/n", "share_of_atoms": 0.395, "formation_energy_eV_per_atom": -0.86, "structure_is_from": "the Materials Project"}, {"formula": "Hf5Sn3P", "space_group": "P6_3/mcm", "share_of_atoms": 0.111, "formation_energy_eV_per_atom": -0.726, "structure_is_by_analogy": true}], "energy_above_that_mixture_meV_per_atom": -23}, "notes_on_the_results": {"notes": ["The formation energy is relative to hcp Hf, grey Sn and black P (measured enthalpies usually start from red P or else from white P, which lies higher).", "No lower state came from starting with parallel spins."]}, "run_times": {"relaxation_and_ground_state": ["The learned potential PET-MAD, first guess at the structure, which DFT may not use (9 atoms): 16 s on 4 vCPUs (AMD EPYC).", "r²SCAN single point, 5 runs (9 atoms): from 11 s (225 k-points, light settings) to 27 s (637 k-points) on 4 vCPUs (AMD EPYC), summing to 1.7 min.", "r²SCAN relaxation (9 atoms, 250 k-points, 6 steps): 28 s on 4 vCPUs (AMD EPYC).", "r²SCAN single point with band energies (9 atoms, 297 k-points, bands at 128 k-points): 19 s on 16 vCPUs (AMD EPYC).", "r²SCAN single point with density of states (9 atoms, 128 k-points, 1,024-point k-mesh for the density of states): 29 s on 4 vCPUs (AMD EPYC).", "r²SCAN+SOC single point with density of states (9 atoms, 128 k-points, 1,024-point k-mesh for the density of states): 33 s on 16 vCPUs (AMD EPYC).", "Together these used 25 vCPU-minutes."]}}